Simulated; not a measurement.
{"formula": "Zn2GeO4", "space_group": "P4_122", "property": "phonon spectrum", "method": {"name": "harmonic phonons by finite displacements in r²SCAN", "program": "The DFT code for the forces and phonopy 4.13 for the interpolation, with our own scripts for the force constants and sums", "known_error": "In our tests of r²SCAN on insulators without moments, the highest optical frequency at Γ, without any longitudinal shift, was typically 1.3% from the measured one (91 crystals) and the entropy at 298 K 1.2% (62), with nine in ten within about 6 and 4%, but one soft polar mode was 30% too low."}, "notes": ["The force constants are from frozen waves at 6 distinct wavevectors, on a superlattice that is at least 11 Å across.", "The LO–TO splitting is from Born charges and ε∞ found by perturbation theory with r²SCAN.", "The sums over the modes are given whether or not the crystal survives to each temperature, and leave out anharmonicity and thermal expansion.", "An instability between the calculated wavevectors could be missed, as could a weak one to a uniform strain.", "The Debye temperature is that of a Debye spectrum with the same mean frequency, and can lie far from the usual one, which rests on the sound waves.", "The dispersion's lines are in the reciprocal axes of the conventional cell, and run from Γ up to the wave that doubles the primitive cell. A point with * is interpolated, which is least sure for the lowest branches, and can make a real mode imaginary. At ζ = 0 the longitudinal modes have their shift for that direction.", "The remaining notes are on the crystal's structure and ground state.", "The gap of an oxide of Zn, Cd, In or tetravalent Sn in r²SCAN is often half the real one."], "structure": {"cell": {"a": 5.935, "c": 8.256}, "sites": [["Zn", "4a", 0, 0.2427, 0], ["Zn", "4c", 0.2513, 0.2513, 0.375], ["Ge", "4b", 0.5, 0.2476, 0], ["O", "8d", 0.0326, 0.271, 0.7466], ["O", "8d", 0.2707, 0.4816, 0.9805]], "relaxed_in": "r²SCAN", "starting_structure": "a calculated one from the Open Quantum Materials Database"}, "values": {"has_imaginary_modes": false, "highest_frequency_cm-1": 722, "optical_frequencies_at_gamma_cm-1": [110, 110, 114, 115, 115, 119, 128, 155, 155, 156, 161, 161, 161, 169, 170, 170, 172, 181, 182, 182, 188, 208, 212, 212, 256, 262, 262, 262, 270, 273, 301, 301, 306, 312, 317, 317, 320, 339, 344, 358, 358, 376, 383, 386, 386, 396, 413, 413, 417, 424, 436, 436, 453, 475, 489, 489, 508, 512, 525, 529, 529, 534, 536, 544, 554, 554, 557, 589, 593, 593, 611, 617, 617, 625, 652, 659, 659, 704, 704, 711, 722], "frequencies_at_zone_boundary_cm-1": {"Z": [76, 76, 77, 77, 116, 116, 119, 119, 123, 123, 135, 135, 152, 152, 164, 164, 167, 167, 173, 173, 179, 179, 184, 184, 199, 199, 238, 238, 254, 254, 283, 283, 297, 297, 305, 305, 307, 307, 339, 339, 340, 340, 357, 357, 373, 373, 403, 403, 414, 414, 427, 427, 434, 434, 451, 451, 474, 474, 498, 498, 525, 525, 526, 526, 551, 551, 557, 557, 558, 558, 591, 591, 602, 602, 629, 629, 660, 660, 665, 665, 704, 704, 717, 717], "X": [77, 81, 99, 109, 110, 115, 122, 122, 128, 135, 149, 150, 153, 156, 156, 163, 167, 169, 175, 180, 186, 193, 194, 212, 214, 215, 235, 253, 263, 265, 267, 271, 284, 287, 291, 294, 311, 314, 324, 328, 332, 343, 360, 372, 376, 378, 386, 395, 403, 407, 423, 425, 428, 435, 468, 473, 487, 506, 512, 512, 515, 527, 528, 530, 533, 538, 553, 555, 565, 567, 572, 588, 603, 623, 632, 638, 638, 642, 681, 684, 704, 705, 711, 718], "R": [83, 83, 89, 89, 109, 109, 117, 117, 121, 121, 148, 148, 153, 153, 161, 161, 181, 181, 185, 185, 190, 190, 212, 212, 229, 229, 236, 236, 247, 247, 264, 264, 284, 284, 293, 293, 310, 310, 330, 330, 352, 352, 359, 359, 375, 375, 385, 385, 413, 413, 428, 428, 435, 435, 449, 449, 497, 497, 505, 505, 528, 528, 534, 534, 536, 536, 546, 546, 566, 566, 587, 587, 606, 606, 630, 630, 655, 655, 676, 676, 708, 708, 714, 714], "M": [92, 106, 106, 114, 119, 119, 120, 130, 147, 150, 157, 157, 163, 165, 165, 168, 175, 178, 178, 179, 192, 192, 206, 216, 219, 234, 234, 235, 253, 253, 259, 267, 268, 284, 286, 299, 299, 317, 317, 330, 340, 340, 343, 376, 393, 394, 394, 394, 396, 403, 408, 408, 456, 477, 477, 480, 498, 512, 512, 526, 528, 530, 530, 543, 544, 544, 549, 560, 560, 572, 572, 587, 593, 607, 607, 641, 661, 661, 662, 670, 698, 705, 705, 716], "A": [111, 111, 117, 117, 119, 119, 122, 122, 139, 139, 146, 146, 160, 160, 162, 162, 172, 172, 175, 175, 212, 212, 214, 214, 232, 232, 243, 243, 249, 249, 264, 264, 281, 281, 292, 292, 295, 295, 312, 312, 352, 352, 370, 370, 382, 382, 387, 387, 402, 402, 420, 420, 448, 448, 492, 492, 498, 498, 518, 518, 528, 528, 534, 534, 543, 543, 547, 547, 578, 578, 580, 580, 585, 585, 638, 638, 658, 658, 672, 672, 698, 698, 712, 712]}, "dispersion_cm-1": {"(ζ, 0, 0)": {"ζ = 0": [0, 0, 0, 110, 110, 114, 115, 115, 119, 128, 155, 156, 156, 161, 161, 162, 169, 170, 171, 172, 181, 182, 182, 188, 208, 212, 212, 256, 262, 262, 268, 270, 273, 301, 306, 312, 317, 317, 317, 320, 339, 344, 358, 360, 376, 383, 386, 392, 396, 413, 417, 424, 424, 436, 453, 475, 478, 489, 508, 512, 525, 529, 529, 534, 536, 539, 543, 554, 557, 566, 589, 593, 611, 615, 617, 625, 652, 659, 659, 686, 704, 710, 711, 722], "ζ = 1/4*": [39, 56, 96, 106, 110, 114, 121, 123, 127, 131, 135, 153, 154, 159, 161, 163, 167, 168, 171, 173, 174, 183, 186, 204, 215, 221, 234, 252, 255, 262, 270, 271, 277, 294, 301, 304, 314, 321, 322, 324, 333, 335, 361, 371, 378, 379, 386, 389, 397, 413, 418, 424, 427, 442, 461, 466, 482, 504, 507, 513, 517, 523, 527, 533, 538, 540, 551, 554, 556, 571, 578, 600, 601, 609, 629, 632, 647, 651, 671, 686, 703, 709, 710, 720], "ζ = 1/2": [77, 81, 99, 109, 110, 115, 122, 122, 128, 135, 149, 150, 153, 156, 156, 163, 167, 169, 175, 180, 186, 193, 194, 212, 214, 215, 235, 253, 263, 265, 267, 271, 284, 287, 291, 294, 311, 314, 324, 328, 332, 343, 360, 372, 376, 378, 386, 395, 403, 407, 423, 425, 428, 435, 468, 473, 487, 506, 512, 512, 515, 527, 528, 530, 533, 538, 553, 555, 565, 567, 572, 588, 603, 623, 632, 638, 638, 642, 681, 684, 704, 705, 711, 718]}, "(ζ, ζ, 0)": {"ζ = 0": [0, 0, 0, 110, 110, 114, 115, 115, 119, 128, 155, 156, 156, 161, 161, 162, 169, 170, 171, 172, 181, 182, 182, 188, 208, 212, 212, 256, 262, 262, 268, 270, 273, 301, 306, 312, 317, 317, 317, 320, 339, 344, 358, 360, 376, 383, 386, 392, 396, 413, 417, 424, 424, 436, 453, 475, 478, 489, 508, 512, 525, 529, 529, 534, 536, 539, 543, 554, 557, 566, 589, 593, 611, 615, 617, 625, 652, 659, 659, 686, 704, 710, 711, 722], "ζ = 1/4*": [73, 77, 108, 115, 117, 121, 122, 123, 131, 132, 140, 143, 152, 158, 163, 164, 166, 169, 175, 178, 181, 184, 188, 204, 218, 232, 238, 245, 253, 264, 266, 274, 278, 290, 294, 297, 313, 319, 321, 326, 330, 343, 353, 378, 381, 382, 382, 391, 399, 409, 417, 421, 437, 464, 466, 467, 489, 498, 510, 513, 516, 520, 531, 537, 537, 544, 551, 556, 557, 578, 581, 591, 592, 610, 631, 636, 639, 663, 666, 680, 704, 704, 710, 719], "ζ = 1/2": [92, 106, 106, 114, 119, 119, 120, 130, 147, 150, 157, 157, 163, 165, 165, 168, 175, 178, 178, 179, 192, 192, 206, 216, 219, 234, 234, 235, 253, 253, 259, 267, 268, 284, 286, 299, 299, 317, 317, 330, 340, 340, 343, 376, 393, 394, 394, 394, 396, 403, 408, 408, 456, 477, 477, 480, 498, 512, 512, 526, 528, 530, 530, 543, 544, 544, 549, 560, 560, 572, 572, 587, 593, 607, 607, 641, 661, 661, 662, 670, 698, 705, 705, 716]}, "(0, 0, ζ)": {"ζ = 0": [0, 0, 0, 110, 110, 114, 115, 115, 119, 128, 155, 155, 156, 161, 161, 162, 170, 170, 170, 172, 181, 182, 182, 188, 212, 212, 215, 256, 262, 262, 266, 270, 273, 301, 301, 312, 317, 317, 320, 320, 339, 344, 358, 358, 383, 386, 386, 396, 413, 413, 415, 424, 436, 436, 451, 469, 475, 489, 489, 508, 512, 525, 529, 529, 534, 543, 554, 554, 557, 586, 593, 593, 611, 617, 617, 625, 652, 659, 659, 672, 704, 704, 711, 722], "ζ = 1/4*": [41, 41, 62, 101, 102, 114, 116, 118, 120, 131, 143, 156, 157, 161, 163, 164, 165, 168, 171, 171, 175, 180, 185, 189, 192, 209, 231, 244, 255, 258, 274, 280, 285, 299, 303, 305, 312, 319, 325, 332, 335, 350, 353, 362, 372, 380, 398, 400, 414, 417, 420, 425, 426, 443, 447, 466, 470, 482, 493, 506, 515, 524, 531, 532, 534, 547, 551, 556, 558, 586, 589, 592, 598, 608, 626, 631, 655, 657, 663, 671, 701, 709, 711, 720], "ζ = 1/2": [76, 76, 77, 77, 116, 116, 119, 119, 123, 123, 135, 135, 152, 152, 164, 164, 167, 167, 173, 173, 179, 179, 184, 184, 199, 199, 238, 238, 254, 254, 283, 283, 297, 297, 305, 305, 307, 307, 339, 339, 340, 340, 357, 357, 373, 373, 403, 403, 414, 414, 427, 427, 434, 434, 451, 451, 474, 474, 498, 498, 525, 525, 526, 526, 551, 551, 557, 557, 558, 558, 591, 591, 602, 602, 629, 629, 660, 660, 665, 665, 704, 704, 717, 717]}}, "density_of_states": {"bin_width_cm-1": 40, "percent_of_modes": [0, 1, 6, 9, 10, 5, 7, 7, 5, 6, 6, 4, 6, 9, 5, 4, 4, 5, 0]}, "mean_frequency_cm-1": 368, "mean_frequency_by_element_cm-1": {"Zn": 188, "Ge": 281, "O": 479}, "debye_temperature_of_the_mean_frequency_K": 705, "widest_gap_cm-1": 12, "branch_groups": [{"branches": 80, "range_cm-1": [0, 686], "kinetic_energy_percent": {"O": 55, "Zn": 30, "Ge": 15}}, {"branches": 4, "range_cm-1": [698, 722], "kinetic_energy_percent": {"O": 97}}], "zero_point_energy_meV_per_atom": 68.4, "vibrational_free_energy_meV_per_atom": {"50 K": 68, "100 K": 67, "200 K": 59, "298 K": 44, "600 K": -38, "1000 K": -202}, "vibrational_entropy_J_per_K_mol_atoms": {"50 K": 0.9, "100 K": 4.0, "200 K": 11.5, "298 K": 18.2, "600 K": 33.1, "1000 K": 45.2}, "isochoric_heat_capacity_J_per_K_mol_atoms": {"50 K": 2.3, "100 K": 7.2, "200 K": 14.7, "298 K": 18.8, "600 K": 23.1, "1000 K": 24.2}, "isochoric_specific_heat_at_298_K_J_per_g_K": 0.493, "mean_on_site_force_constant_N_per_m": {"Zn": 166, "Ge": 425, "O": 237}, "rms_displacement_along_one_axis_at_298_K_Å": {"Zn": 0.074, "Ge": 0.058, "O": 0.07}, "rms_displacement_along_one_axis_at_0_K_Å": {"Zn": 0.04, "Ge": 0.033, "O": 0.051}, "rms_displacement_by_axis_at_298_K_Å": {"Zn": {"c": 0.076, "perpendicular to c": 0.073}, "Ge": {"c": 0.058, "perpendicular to c": 0.058}, "O": {"c": 0.071, "perpendicular to c": 0.069}}}, "measured": ["Measured on Zn2GeO4 (R-3): heat capacity 18.837 J/(K·mol of atoms) (298.15 K).", "Measured on Zn2GeO4 (R-3): heat capacity 131.9 J/(mol K), or 18.84 J/(K·mol of atoms) (298.15 K, calorimetry).", "Measured on Zn2GeO4 (R-3): heat capacity 131.9 J/(mol K) (298.15 K, calorimetry).", "Measured on Zn2GeO4 (R-3): highest zone-centre phonon 802 cm⁻¹ (micro-Raman).", "Measured on Zn2GeO4 (R-3): standard entropy 145.12 J/(mol K) (298.15 K).", "Measured on Zn2GeO4 (R-3): standard entropy 145.1 J/(mol K) (298.15 K, third-law entropy from heat capacity measured from 0.5 to 400 K).", "Measured on Zn2GeO4 (R-3): standard entropy 20.73 J/(K·mol of atoms) (298.15 K, third-law entropy from heat capacity measured from 0.5 to 400 K)."], "ground_state": {"method": "r²SCAN", "program": "dft", "energy_above_hull_meV_per_atom": 0, "magnetic_order": "none"}, "notes_on_the_results": {"notes": ["The optical frequencies at Γ are without the shift of the longitudinal modes, which takes none above the highest.", "The zone's boundary is listed only where a wave doubles the cell. The softest mode there has 58% of its kinetic energy on Zn, 23% on Ge and 19% on O, and moves the atoms mostly perpendicular to c. Zn moves furthest."]}, "run_times": {"this_property": ["r²SCAN single point (28 atoms, 128 k-points): 55 s on 4 vCPUs (AMD EPYC).", "r²SCAN single point, 100 runs: from 27 s (28 atoms, 128 k-points) to 83 s (56 atoms, 64 k-points) on 16 vCPUs (AMD EPYC), summing to 92 min.", "r²SCAN DFPT permittivity and Born charges with their ground state (28 atoms, 64 k-points, further k-points of its own for the field's response): 41 s on 16 vCPUs (AMD EPYC).", "phonopy, phonon spectrum and thermal properties from given force constants (28 atoms): 4 s on 4 vCPUs (AMD EPYC).", "phonopy, phonon density of states from given force constants (28 atoms): 2 s on 4 vCPUs (AMD EPYC).", "phonopy, phonon dispersion from given force constants (28 atoms): 2 s on 4 vCPUs (AMD EPYC).", "Together these used 25 vCPU-hours."]}}